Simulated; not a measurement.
{"material": "amorphous SiO₂/largely crystalline HfO₂ with an oxide layer of 75% Ta and 25% Mo", "family": "dipole layers between amorphous silica and largely crystalline hafnia", "design": {"dopant": "Mo", "codopant": "Ta", "share": 75}, "added_cations_1e14_per_cm2": {"Mo": 1.81, "Ta": 5.44}, "method": "Learned potentials made this structure. NEP89 quenched the two films, and PET-MAD relaxed them, and then, with every mass set to 25 u, melted the middle of the stack at 5000 K, held it at 3200 K for 4.5 ps, cooled it to 1400 K in 9 ps and then to 100 K, and relaxed it. r²SCAN at 500 eV (PAW, Γ point, dipole correction) then relaxed it for up to 12 steps, towards 0.12 eV/Å. Atoms tagged 0 stayed where the potentials put them, and those tagged 2 moved as one body. The undoped stacks' and crystalline oxides' values were calculated beforehand in the DFT code, with the same PAW files. A threshold shift is the vacuum step of a blank, which is the same stack with a layer of HfO₂, less this stack's.", "check_against_measurements": "This method missed its check: for six elements, differences between mean shifts were 0.32 V off, where 0.25 was allowed and predicting no change gives 0.44. That supports a large change's direction, and not its size. The other quantities are unchecked. No measured shift was compared for Mo.", "limits": "There is no silicon channel, gate metal or fixed charge, and the layer was put at the interface by hand. The potentials have no explicit long-range electrostatics. PET-MAD's energies favour large dipoles more than r²SCAN's do, so it probably exaggerates differences between layers. The slab's free faces can set its gap. The melt's height is fixed by an assumed volume for each oxide, which the added thickness mostly repeats.", "note": "This is one small glass. Its step scatters from glass to glass by 0.6 to 1.2 V, depending on the layer, so only the mean of many is a prediction. A state's shares are as the DFT code divides it among the atoms, and another division would give other shares.", "zero_of_the_shifts": "The blank only adds HfO₂ to HfO₂, which should shift nothing, yet its vacuum step lies 0.26 ± 0.05 V from that of the stack with no layer, for an unknown cause. So the zero of these shifts is unsure by about that much, and those from the blank were mostly more negative than the measured ones.", "threshold_shift_of_all_cells_V": {"mean": -0.332, "standard_error": 0.071, "cells": 123, "mean_from_the_stack_with_no_layer": -0.061}, "r2SCAN": {"vacuum_step_hafnia_less_silica_eV": -1.25, "slab_gap_eV": 2.144, "highest_filled_state_shares": {"O": 0.94, "Si": 0.01, "Hf": 0.04, "Ta": 0.01, "Mo": 0.0}, "lowest_empty_state_shares": {"O": 0.36, "Si": 0.0, "Hf": 0.01, "Ta": 0.03, "Mo": 0.59}, "threshold_shift_V": -0.119, "largest_force_left_eV_per_angstrom": 0.091, "dopants": {"Mo": {"effective_coordination_number": 4.57, "oxygen_bond_angstrom": 1.817, "share_of_its_oxygens_on_Si": 0.22, "share_of_its_oxygens_on_Hf": 0.22}, "Ta": {"effective_coordination_number": 5.16, "oxygen_bond_angstrom": 1.948, "share_of_its_oxygens_on_Si": 0.2, "share_of_its_oxygens_on_Hf": 0.7}}, "Si_O_Si_bridges": 42, "oxygens_on_one_Si": 12, "O_O_bonds": 0}, "structure_from_the_learned_potentials": {"cell_angstrom": [10.5, 10.5, 30.0], "elements": "O O Si O O O O Si Si O O Si O O O Si O O Si Si Si O O Si O O O Si O O Si Si O O O O O Si Si O O O Si Si O O Si O O Si O O O O O O O O O Si O Si Si O O O O Si Si O O Si Hf O O O Hf Hf O O O Hf O Hf O Hf Hf O O Hf Hf O O O O Hf O O O O Hf Hf O Hf Hf O O O O O O O O O Hf Hf Hf Hf O O O O O Hf O O Hf O O O O Hf O O O Hf Hf O O O Hf O O O O O O O O O Ta O Ta O Mo O O Ta O O Ta Ta O Ta O O O Mo O O O O O", "tags": "10001011101011000110110111110011001110110101000100010101111001010000100011221212111121222222212221121212211211221112122212211111111212221122122111111111111111111111111111111", "positions_angstrom": [[10.018, 3.363, 9.516], [0.514, 7.755, 8.037], [7.578, 5.099, 6.076], [5.448, 2.96, 7.43], [9.556, 1.475, 11.167], [6.96, 9.418, 5.858], [10.084, 9.406, 11.21], [9.11, 4.528, 10.183], [2.6, 0.566, 9.447], [1.35, 4.02, 5.491], [9.537, 3.736, 18.636], [0.034, 3.964, 6.476], [1.289, 1.467, 9.652], [3.809, 1.997, 12.442], [3.249, 5.728, 5.721], [6.077, 6.374, 8.329], [7.47, 6.648, 5.502], [9.687, 5.952, 9.627], [10.21, 1.788, 9.743], [3.808, 7.034, 6.486], [6.041, 4.402, 10.401], [7.577, 4.046, 9.967], [5.039, 7.69, 5.657], [8.801, 9.461, 14.223], [0.999, 7.363, 11.841], [7.694, 10.151, 10.553], [5.831, 1.453, 10.653], [4.108, 9.259, 11.204], [6.71, 7.757, 7.762], [0.316, 5.029, 7.667], [6.35, 0.151, 9.816], [1.731, 2.534, 15.825], [4.504, 6.445, 7.859], [2.979, 3.756, 7.562], [0.447, 5.352, 13.893], [2.683, 1.831, 17.014], [1.49, 9.741, 13.003], [4.164, 3.02, 8.387], [0.379, 8.7, 12.443], [8.659, 0.096, 13.066], [4.05, 3.232, 5.239], [1.838, 6.124, 9.704], [5.555, 2.891, 5.823], [8.937, 0.017, 11.496], [9.461, 0.794, 8.67], [3.743, 1.508, 8.795], [9.966, 0.881, 7.14], [5.26, 9.458, 10.081], [0.534, 10.145, 6.827], [2.902, 4.169, 5.971], [2.411, 9.718, 8.567], [6.035, 6.004, 9.93], [6.595, 4.036, 5.311], [5.856, 3.724, 11.891], [0.008, 2.388, 6.863], [9.536, 10.138, 15.505], [4.411, 9.648, 12.748], [3.465, 7.803, 10.976], [2.991, 10.466, 10.91], [0.559, 6.25, 8.678], [9.084, 4.483, 5.91], [5.433, 2.12, 12.127], [1.488, 8.949, 7.481], [4.7, 3.853, 9.65], [8.576, 0.774, 6.33], [6.12, 1.372, 5.648], [6.996, 5.216, 7.611], [7.029, 0.372, 6.584], [2.31, 6.681, 11.188], [2.605, 8.134, 6.595], [6.599, 0.377, 8.209], [6.583, 7.89, 6.138], [1.807, 8.947, 19.181], [5.759, 1.664, 20.853], [6.543, 5.584, 24.753], [1.624, 0.336, 22.947], [5.115, 3.46, 20.827], [2.735, 9.082, 23.229], [0.325, 10.147, 18.144], [9.4, 3.834, 22.749], [4.755, 5.81, 17.744], [4.027, 0.032, 17.064], [0.289, 2.575, 16.534], [8.852, 3.956, 20.549], [4.1, 2.086, 24.718], [3.63, 7.266, 16.567], [0.148, 0.332, 24.335], [4.154, 0.336, 22.753], [9.349, 2.085, 24.709], [2.738, 2.085, 23.238], [7.984, 5.583, 23.226], [9.347, 5.588, 24.705], [6.544, 9.078, 24.754], [1.583, 4.165, 18.961], [1.291, 2.084, 24.761], [5.399, 0.33, 24.338], [4.151, 3.832, 22.754], [5.631, 9.277, 21.058], [0.273, 9.331, 20.7], [6.87, 3.831, 22.947], [4.655, 7.556, 20.747], [5.398, 7.33, 24.332], [2.621, 8.986, 17.3], [5.398, 3.831, 24.339], [7.986, 2.082, 23.231], [10.408, 5.366, 20.458], [3.978, 3.505, 19.156], [1.621, 3.833, 22.948], [5.173, 5.571, 20.29], [3.44, 7.483, 19.164], [9.398, 7.332, 22.742], [6.871, 0.332, 22.944], [2.869, 0.322, 19.104], [8.042, 9.105, 17.665], [6.95, 9.467, 19.385], [0.146, 3.833, 24.337], [5.696, 10.18, 14.547], [2.734, 5.585, 23.232], [1.29, 5.586, 24.755], [9.402, 0.337, 22.747], [6.929, 3.905, 19.773], [4.149, 7.331, 22.748], [6.543, 2.08, 24.758], [4.316, 0.295, 20.637], [8.27, 9.021, 21.002], [8.543, 2.058, 21.227], [2.183, 2.251, 19.18], [6.314, 7.571, 19.334], [3.124, 2.084, 21.051], [2.839, 5.66, 20.97], [1.652, 1.737, 14.369], [0.146, 7.333, 24.329], [8.497, 0.455, 19.257], [1.617, 7.334, 22.937], [4.101, 9.081, 24.704], [7.984, 9.082, 23.224], [6.633, 5.654, 18.711], [5.676, 0.724, 16.171], [6.868, 7.332, 22.936], [1.292, 9.08, 24.754], [9.435, 7.233, 20.565], [9.35, 9.084, 24.699], [4.099, 5.586, 24.709], [0.503, 1.657, 20.176], [2.309, 3.982, 15.355], [9.826, 8.349, 13.619], [3.022, 9.064, 21.057], [2.801, 5.634, 12.33], [6.105, 1.308, 13.334], [3.567, 0.171, 14.895], [2.766, 0.614, 13.325], [8.033, 5.741, 21.212], [9.716, 0.427, 20.707], [4.82, 8.769, 16.061], [9.309, 4.876, 13.606], [8.416, 1.793, 17.021], [8.861, 3.571, 14.83], [3.259, 5.389, 19.127], [10.07, 5.141, 16.677], [8.652, 6.296, 18.813], [2.627, 5.555, 14.297], [0.208, 5.538, 18.406], [9.298, 4.462, 11.811], [9.225, 10.476, 17.33], [2.076, 7.07, 15.17], [5.277, 10.377, 18.746], [4.259, 5.927, 15.009], [8.955, 3.498, 16.759], [2.054, 6.071, 17.703], [7.482, 4.419, 17.093], [8.254, 6.145, 13.868], [7.311, 9.02, 14.565], [0.399, 7.41, 19.065]]}, "structure_after_r2SCAN": {"cell_angstrom": [10.5, 10.5, 30.0], "elements": "O O Si O O O O Si Si O O Si O O O Si O O Si Si Si O O Si O O O Si O O Si Si O O O O O Si Si O O O Si Si O O Si O O Si O O O O O O O O O Si O Si Si O O O O Si Si O O Si Hf O O O Hf Hf O O O Hf O Hf O Hf Hf O O Hf Hf O O O O Hf O O O O Hf Hf O Hf Hf O O O O O O O O O Hf Hf Hf Hf O O O O O Hf O O Hf O O O O Hf O O O Hf Hf O O O Hf O O O O O O O O O Ta O Ta O Mo O O Ta O O Ta Ta O Ta O O O Mo O O O O O", "tags": "10001011101011000110110111110011001110110101000100010101111001010000100011221212111121222222212221121212211211221112122212211111111212221122122111111111111111111111111111111", "positions_angstrom": [[10.049, 3.373, 9.506], [0.514, 7.755, 8.037], [7.578, 5.099, 6.076], [5.448, 2.96, 7.43], [9.555, 1.496, 11.153], [6.96, 9.418, 5.858], [10.196, 9.45, 11.147], [9.108, 4.531, 10.14], [2.611, 0.561, 9.445], [1.35, 4.02, 5.491], [9.75, 3.782, 18.458], [0.034, 3.964, 6.476], [1.297, 1.452, 9.669], [3.907, 1.992, 12.334], [3.249, 5.728, 5.721], [6.077, 6.374, 8.329], [7.47, 6.648, 5.502], [9.694, 5.965, 9.619], [10.221, 1.796, 9.734], [3.808, 7.034, 6.486], [6.069, 4.404, 10.363], [7.59, 4.032, 9.879], [5.039, 7.69, 5.657], [8.95, 9.409, 14.167], [1.118, 7.388, 11.729], [7.752, 10.116, 10.535], [5.92, 1.481, 10.58], [4.183, 9.228, 11.14], [6.71, 7.757, 7.762], [0.316, 5.029, 7.667], [6.417, 0.145, 9.804], [1.883, 2.544, 15.682], [4.504, 6.445, 7.859], [2.979, 3.756, 7.562], [0.595, 5.378, 13.711], [2.899, 1.884, 16.831], [1.596, 9.724, 12.963], [4.164, 3.02, 8.387], [0.494, 8.708, 12.36], [8.738, 0.048, 13.027], [4.05, 3.232, 5.239], [1.88, 6.093, 9.631], [5.555, 2.891, 5.823], [9.002, 0.007, 11.458], [9.461, 0.794, 8.67], [3.743, 1.508, 8.795], [9.966, 0.881, 7.14], [5.324, 9.46, 10.027], [0.534, 10.145, 6.827], [2.902, 4.169, 5.971], [2.411, 9.718, 8.567], [6.06, 6.01, 9.927], [6.595, 4.036, 5.311], [5.922, 3.74, 11.853], [0.008, 2.388, 6.863], [9.774, 10.131, 15.366], [4.521, 9.592, 12.674], [3.557, 7.783, 10.841], [3.05, 10.44, 10.888], [0.559, 6.25, 8.678], [9.084, 4.483, 5.91], [5.527, 2.133, 12.056], [1.488, 8.949, 7.481], [4.708, 3.866, 9.637], [8.576, 0.774, 6.33], [6.12, 1.372, 5.648], [6.996, 5.216, 7.611], [7.029, 0.372, 6.584], [2.404, 6.67, 11.078], [2.605, 8.134, 6.595], [6.599, 0.377, 8.209], [6.583, 7.89, 6.138], [2.032, 9.021, 19.015], [6.0, 1.754, 20.637], [6.79, 5.665, 24.537], [1.871, 0.417, 22.731], [5.344, 3.541, 20.611], [2.982, 9.164, 23.012], [0.554, 10.27, 18.034], [9.648, 3.915, 22.532], [4.968, 5.873, 17.543], [4.207, 0.086, 16.908], [0.468, 2.525, 16.444], [9.068, 4.03, 20.355], [4.348, 2.167, 24.501], [3.797, 7.308, 16.362], [0.395, 0.413, 24.118], [4.401, 0.417, 22.537], [9.596, 2.166, 24.492], [2.985, 2.166, 23.021], [8.232, 5.664, 23.009], [9.595, 5.669, 24.488], [6.791, 9.16, 24.537], [1.799, 4.237, 18.759], [1.539, 2.165, 24.545], [5.646, 0.411, 24.122], [4.398, 3.914, 22.537], [5.874, 9.352, 20.86], [0.508, 9.392, 20.532], [7.117, 3.912, 22.73], [4.893, 7.636, 20.528], [5.645, 7.411, 24.115], [2.798, 9.042, 17.122], [5.646, 3.912, 24.122], [8.234, 2.163, 23.014], [10.626, 5.443, 20.245], [4.189, 3.578, 18.944], [1.868, 3.914, 22.731], [5.39, 5.646, 20.069], [3.668, 7.548, 18.949], [9.645, 7.413, 22.526], [7.118, 0.413, 22.727], [3.099, 0.398, 18.911], [8.316, 9.165, 17.501], [7.183, 9.538, 19.184], [0.393, 3.914, 24.12], [5.884, 10.174, 14.43], [2.982, 5.666, 23.015], [1.538, 5.667, 24.539], [9.65, 0.418, 22.53], [7.156, 3.994, 19.568], [4.396, 7.412, 22.531], [6.79, 2.161, 24.541], [4.563, 0.381, 20.43], [8.504, 9.096, 20.79], [8.776, 2.131, 21.012], [2.397, 2.324, 18.974], [6.547, 7.642, 19.117], [3.361, 2.166, 20.841], [3.057, 5.739, 20.761], [1.772, 1.73, 14.245], [0.393, 7.414, 24.112], [8.702, 0.544, 19.074], [1.865, 7.415, 22.72], [4.348, 9.162, 24.487], [8.232, 9.163, 23.007], [6.855, 5.73, 18.49], [5.888, 0.731, 16.031], [7.116, 7.414, 22.72], [1.54, 9.161, 24.537], [9.673, 7.315, 20.358], [9.597, 9.165, 24.482], [4.346, 5.667, 24.492], [0.747, 1.74, 20.018], [2.424, 4.001, 15.207], [9.936, 8.298, 13.51], [3.266, 9.134, 20.846], [2.931, 5.614, 12.186], [6.234, 1.306, 13.221], [3.759, 0.237, 14.774], [2.893, 0.601, 13.226], [8.265, 5.837, 20.991], [9.953, 0.498, 20.501], [4.98, 8.805, 15.87], [9.436, 4.908, 13.548], [8.57, 1.838, 16.859], [9.075, 3.514, 14.684], [3.469, 5.457, 18.926], [10.299, 5.129, 16.473], [8.903, 6.354, 18.577], [2.755, 5.566, 14.147], [0.41, 5.608, 18.2], [9.234, 4.509, 11.768], [9.468, 10.566, 17.167], [2.227, 7.109, 14.986], [5.496, 10.422, 18.563], [4.405, 5.934, 14.831], [9.14, 3.534, 16.618], [2.258, 6.14, 17.497], [7.679, 4.483, 16.9], [8.399, 6.152, 13.966], [7.478, 8.975, 14.559], [0.627, 7.486, 18.861]]}, "run_times": ["melt and quench of 2 cells with the learned potential PET-MAD, 64 runs (173 atoms): 2,261 to 5,002 s each on 4 vCPUs (AMD EPYC, Intel Xeon).", "r²SCAN relaxation, 128 runs (173 atoms): 143 to 1,154 s each on 16 vCPUs (AMD EPYC, Intel Xeon).", "HSE06 single point, 4 runs (173 atoms): 465 to 1,065 s each on 16 vCPUs (AMD EPYC, Intel Xeon)."]}